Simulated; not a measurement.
{"formula": "C3H5NO2SZn", "space_group": "P2_12_12_1", "property": "band gap", "method": {"name": "HSE06, without phonons or spin–orbit coupling, but for the values that name the coupling", "program": "dft"}, "notes": ["HSE06's band edges were sought on its k-mesh, at points where the ground state's bands lie at or near their edges, and where its own levels pointed to a narrower gap. So a place that symmetry doesn't fix is usually taken from those bands, and is only rough.", "Coordinates of k are in the reciprocal axes of the conventional cell."], "structure": {"cell": {"a": 5.931, "b": 8.739, "c": 9.35}, "sites": [["N", "4a", 0.1788, 0.2069, 0.24], ["H", "4a", 0.0204, 0.2256, 0.2774], ["H", "4a", 0.1342, 0.3672, 0.7242], ["H", "4a", 0.1936, 0.1933, 0.6341], ["H", "4a", 0.162, 0.8231, 0.9396], ["H", "4a", 0.1891, 0.0916, 0.2251], ["Zn", "4a", 0.2295, 0.3221, 0.0505], ["C", "4a", 0.0815, 0.2487, 0.7105], ["C", "4a", 0.1582, 0.7439, 0.8486], ["C", "4a", 0.2277, 0.5861, 0.9028], ["O", "4a", 0.0966, 0.5228, 0.9941], ["O", "4a", 0.094, 0.4706, 0.358], ["S", "4a", 0.1083, 0.1454, 0.88]], "relaxed_in": "r²SCAN+rVV10", "starting_structure": "a measured one from the Crystallography Open Database"}, "values": {"band_gap_eV": 5.63, "gap_type": "indirect, but nearly direct", "valence_top_at": "Γ", "conduction_bottom_at": "near k = (0, 0.33, 0)", "least_direct_gap_eV": 5.66, "least_direct_gap_at": "Γ", "band_gap_with_spin_orbit_eV": 5.63}, "ground_state": {"method": "r²SCAN+rVV10", "program": "dft", "energy_above_hull_meV_per_atom": 161, "band_gap_eV": 4.61, "magnetic_order": "none"}, "notes_on_the_results": {"notes": ["At their nearest, the two edges' k-points lie 0.24 Å⁻¹ apart.", "Spin–orbit coupling doesn't change the gap in r²SCAN on this structure, and so is taken not to change HSE06's."], "on_the_method": {"known_error": "In our tests on crystals other than halides to which it gave 4 to 6 eV, HSE06 missed 14 measured band gaps by 0.4 eV on average, nearly always too narrow, and 28 edges of absorption by as much, either way."}}, "run_times": {"this_property": ["HSE06 single point with band energies (52 atoms, 18 k-points, bands at 7 k-points): 1.8 min on 16 vCPUs (AMD EPYC).", "r²SCAN single point (52 atoms, 24 k-points): 23 s on 4 vCPUs (AMD EPYC).", "r²SCAN single point (52 atoms, 90 k-points): 21 s on 16 vCPUs (AMD EPYC).", "r²SCAN single point with band energies, 3 runs (52 atoms, 24 k-points): from 13 s (bands at 7 k-points) to 41 s (bands at 58 k-points) on 16 vCPUs (AMD EPYC), summing to 68 s.", "r²SCAN+SOC single point with band energies (52 atoms, 24 k-points, with a search for the band edges over many further k-points): 2.4 min on 16 vCPUs (AMD EPYC).", "Together these used 91 vCPU-minutes.", "Of these, the runs added for a study of the band edges with spin–orbit coupling (methods run: r²SCAN, r²SCAN+SOC) used 63 vCPU-minutes.", "A calculation may also rest on runs that weren't added for it."]}}